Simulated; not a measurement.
{"formula": "C20H34N6NiO4", "space_group": "P-1", "property": "relaxed structure and formation energy", "method": {"name": "r²SCAN+rVV10", "program": "dft", "known_error": "On molecular and organic crystals with hydrogen in our tests, none with a Hubbard U, it put 14 formation energies 0.1 eV per atom below their measured enthalpies, and made volumes 5% too small, on average. Its competing phases and elements may have used one too. Put on one zero, their energies agreed within 0.13 meV per atom in nine of ten, but about one magnetic run in fifty ended in another state."}, "notes": ["The hull is built from a list of measured and predicted phases of these elements, in the same method. Most of those were relaxed by a learned potential and then loosely by DFT, which in a few left the potential's cell as it was.", "In our tests the cohesive energies of 22 transition metals missed by 0.4 eV per atom on average, and a compound carries its elements' errors in proportion.", "The formation energy leaves out zero-point energy, which matters with so much hydrogen, and in our tests those of compounds rich in N–H bonds lay 0.06 to 0.19 eV per atom below their measured enthalpies.", "An organic compound can lie far above the hull and still keep, since its bonds change only over high barriers.", "The groups are judged by their atoms' distances, and leave out bonds to metals.", "A label such as N1 counts that element's sites, in the structure's order.", "The formation energy is relative to N₂ molecules, H₂ molecules, ferromagnetic fcc Ni, graphite and O₂ molecules.", "Our list of phases has no other structure of this formula, so none was compared.", "Without a U, the gap in r²SCAN+rVV10 of a compound with moments on an open d shell can be several times too narrow.", "r²SCAN+rVV10 can choose the wrong magnetic order, or give one to a crystal that really has none."], "caution": "Some of these results are doubtful; see the notes after them.", "values": {"formation_energy_eV_per_atom": -0.244, "energy_above_hull_meV_per_atom": 131, "cohesive_energy_eV_per_atom": 4.53, "band_gap_eV": 1.48, "gap_is_direct": false, "least_direct_gap_eV": 1.5, "density_g_per_cm3": 1.53, "volume_Å3_per_atom": 8.02, "magnetic_order": "ferromagnetic", "kind_of_order_is_decided_in_this_method": false, "net_moment_μB_per_formula_unit": 2.0, "covalent_groups_of_non_metals_per_formula_unit": {"C12H30N6": 1, "C8H4O4": 1}, "dimensions_of_bonding": 1, "is_polar": false, "nearest_neighbours_Å": {"N–H": 1.02, "H–C": 1.08, "C–O": 1.25, "C–C": 1.39, "N–C": 1.43, "N–Ni": 2.06}, "neighbours": {"N1 and N3": "1 H at 1.02 to 1.03 Å, 2 C at 1.47 to 1.49 Å (C–N–C 114 to 115°) and 1 Ni at 2.06 Å", "N2": "3 C (2 at 1.43 and 1 at 1.46 Å)", "H1": "1 N at 1.03 Å, facing 1 O at 1.86 Å (N–H···O 158°)", "H2, H3, H4, H5, H6, H7, H8, H9, H10, H12, H13, H14, H15, H16 and H17": "1 C at 1.08 to 1.10 Å", "H11": "1 N at 1.02 Å", "Ni": "4 N at 2.06 Å and 2 O at 2.12 Å [NiN₄O₂ octahedron, angles 86 to 94°]", "C1 and C2": "2 H at 1.09 to 1.10 Å (109° apart) and 2 N at 1.43 to 1.49 Å (N–C–N 113 to 114°)", "C3": "3 H at 1.09 Å and 1 C at 1.52 Å", "C4, C5 and C7": "2 H at 1.09 to 1.10 Å (106 to 108° apart), 1 N at 1.46 to 1.47 Å and 1 C at 1.52 Å (N–C–C 109 to 112°)", "C6": "2 O at 1.25 and 1.27 Å (126° apart) and 1 C at 1.51 Å", "C8": "3 C (2 at 1.40 and 1 at 1.51 Å)", "C9 and C10": "1 H at 1.08 Å and 2 C at 1.39 to 1.40 Å (C–C–C 120 to 121°)", "O1": "1 C at 1.27 Å and 1 Ni at 2.12 Å (C–O–Ni 131°)", "O2": "1 C at 1.25 Å"}, "lowest_mixture_of_other_formulas": [{"formula": "NH3·H2O", "space_group": "Pbca", "share_of_atoms": 0.431, "formation_energy_eV_per_atom": -0.675}, {"formula": "C", "share_of_atoms": 0.277}, {"formula": "CH4", "space_group": "I-43m", "share_of_atoms": 0.154, "formation_energy_eV_per_atom": -0.258, "structure_is_from": "the Materials Project"}, {"formula": "NH3", "space_group": "P2_13", "share_of_atoms": 0.123, "formation_energy_eV_per_atom": -0.365, "structure_is_from": "the Materials Project"}, {"formula": "Ni", "share_of_atoms": 0.015}], "energy_above_that_mixture_meV_per_atom": 131}, "structure": {"cell": {"a": 7.185, "b": 8.227, "c": 9.701, "alpha": 104.33, "beta": 96.11, "gamma": 106.98}, "sites": [["N", "2i", 0.0878, 0.2729, 0.072], ["N", "2i", 0.0768, 0.726, 0.7201], ["N", "2i", 0.202, 0.0369, 0.865], ["H", "2i", -0.021, 0.3009, 0.0138], ["H", "2i", -0.0078, 0.9286, 0.6731], ["H", "2i", 0.128, 0.4932, 0.2534], ["H", "2i", 0.0964, 0.3919, 0.6149], ["H", "2i", 0.1362, 0.2382, 0.7967], ["H", "2i", 0.2245, 0.3267, 0.2856], ["H", "2i", 0.245, 0.6342, 0.8571], ["H", "2i", 0.2431, 0.534, 0.5302], ["H", "2i", 0.2345, 0.9309, 0.6482], ["H", "2i", 0.3128, 0.4788, 0.0288], ["H", "2i", 0.3235, 0.0164, 0.9122], ["H", "2i", 0.3581, 0.4542, 0.6584], ["H", "2i", 0.3813, 0.7706, 0.7645], ["H", "2i", 0.3927, 0.3224, 0.0944], ["H", "2i", 0.3937, 0.2697, 0.8291], ["H", "2i", 0.3881, 0.218, 0.4093], ["H", "2i", 0.4121, 0.6928, 0.3416], ["Ni", "1a", 0, 0, 0], ["C", "2i", 0.0991, 0.3497, 0.2291], ["C", "2i", 0.1254, 0.9063, 0.7178], ["C", "2i", 0.2351, 0.5012, 0.6322], ["C", "2i", 0.2424, 0.6632, 0.7523], ["C", "2i", 0.2558, 0.2252, 0.8684], ["C", "2i", 0.2728, 0.8937, 0.2064], ["C", "2i", 0.2746, 0.3379, 0.0228], ["C", "2i", 0.3874, 0.9491, 0.3596], ["C", "2i", 0.4368, 0.1227, 0.4496], ["C", "2i", 0.4512, 0.8272, 0.412], ["O", "2i", 0.2309, 0.0152, 0.1637], ["O", "2i", 0.229, 0.7344, 0.1336]], "relaxed_in": "r²SCAN+rVV10", "before_relaxation": {"source": "a measured one from the Crystallography Open Database", "space_group": "P-1", "cell": {"a": 7.582, "b": 8.398, "c": 9.76, "alpha": 105.51, "beta": 97.28, "gamma": 105.85}, "sites": [["N", "2i", 0.0849, 0.2682, 0.078], ["N", "2i", 0.0859, 0.7276, 0.7242], ["N", "2i", 0.2031, 0.0325, 0.8788], ["H", "2i", 0.002, 0.3032, 0.027], ["H", "2i", 0.0347, 0.9261, 0.6763], ["H", "2i", 0.1161, 0.4672, 0.2591], ["H", "2i", 0.1194, 0.4097, 0.6344], ["H", "2i", 0.1692, 0.2356, 0.8166], ["H", "2i", 0.1866, 0.3198, 0.292], ["H", "2i", 0.2325, 0.6348, 0.8514], ["H", "2i", 0.2391, 0.5259, 0.5558], ["H", "2i", 0.2414, 0.9263, 0.6764], ["H", "2i", 0.2948, 0.4509, 0.0437], ["H", "2i", 0.3043, 0.0137, 0.9242], ["H", "2i", 0.3392, 0.4657, 0.6738], ["H", "2i", 0.3584, 0.7509, 0.776], ["H", "2i", 0.3658, 0.321, 0.108], ["H", "2i", 0.3814, 0.2517, 0.8622], ["H", "2i", 0.3833, 0.1985, 0.4272], ["H", "2i", 0.4223, 0.7168, 0.3466], ["Ni", "1a", 0, 0, 0], ["C", "2i", 0.0869, 0.3417, 0.2348], ["C", "2i", 0.1401, 0.9055, 0.7276], ["C", "2i", 0.2338, 0.5014, 0.646], ["C", "2i", 0.2394, 0.6609, 0.7609], ["C", "2i", 0.2592, 0.2181, 0.8862], ["C", "2i", 0.2602, 0.8927, 0.211], ["C", "2i", 0.2671, 0.3296, 0.0394], ["C", "2i", 0.3831, 0.9493, 0.3619], ["C", "2i", 0.4303, 0.1184, 0.456], ["C", "2i", 0.4536, 0.8308, 0.4079], ["O", "2i", 0.2093, 0.0096, 0.1745], ["O", "2i", 0.2174, 0.7374, 0.1358]]}}, "measured": ["Measured at 298 K: a = 7.582 Å, b = 8.398 Å, c = 9.760 Å, α = 105.51°, β = 97.28° and γ = 105.85° (Li et al., Acta Crystallographica E, 2004; COD 2203290). The relaxed volume is 7.3% smaller. In the measured cell, the relaxed fractional coordinates put every atom but H within 0.21 Å of its measured place, and every H within 0.41 Å. A measured place of H is often rough, above all where it was found with X-rays, which hardly see H and put it too near the atom that it is bonded to."], "notes_on_the_results": {"notes": ["DFT reaches this structure both by itself and after a learned potential has taken the relaxation's first steps. No distortion of lower symmetry was looked for, except any that an order of spins or orbitals brings, so the crystal may be unstable against one.", "Its volume ends 7% smaller than in the measured structure from which it began. The calculation leaves out thermal and zero-point expansion.", "The strongest bonds, judged by their lengths, form chains, and the shortest contact between those is H–H at 2.14 Å. Between atoms other than H it is C–O at 3.30 Å.", "The magnetic order is undecided, since the lowest states are too close to rank with confidence. The spins lie 7.2 Å or more apart and hardly couple, so they would be paramagnetic at all but the lowest temperatures.", "The band gap is indirect, from the zone-boundary point k = (0.5, −0.5, 0) to Γ. Both edges of the gap belong to the majority spin. The least direct gap within one spin lies at Γ. Here k is in the reciprocal axes of the conventional cell."]}, "run_times": {"relaxation_and_ground_state": ["The learned potential PET-OMat, first guess at the structure, which DFT may not use (65 atoms): 54 s on 4 vCPUs (AMD EPYC).", "r²SCAN+rVV10 single point, 17 runs: from 8 s (65 atoms, 12 k-points, spin-polarised, light settings) to 17 s (130 atoms, 9 k-points, spin-polarised, light settings) on 16 vCPUs (AMD EPYC), summing to 3.6 min.", "r²SCAN+rVV10 relaxation, 7 runs (spin-polarised): from 11 s (65 atoms, 12 k-points, 2 steps) to 58 s (130 atoms, 40 k-points, 2 steps) on 16 vCPUs (AMD EPYC), summing to 4.2 min.", "r²SCAN+rVV10 single point with band energies, 2 runs (65 atoms, 80 k-points, spin-polarised): 48 s (bands at 29 k-points) and 73 s (bands at 107 k-points) on 16 vCPUs (AMD EPYC).", "Together these used 2.7 vCPU-hours."]}}